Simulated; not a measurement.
{"formula": "Zr9C2N4", "space_group": "P-3c1", "property": "Bader charges", "method": {"name": "r²SCAN, with Bader's analysis of the density", "program": "our DFT code", "known_error": "In our tests on over 100 crystals, our DFT code's and VASP's mean charges of an element differed by 0.01 e in the median, and by about 0.3 e at most, in perchlorates, where our DFT code's match a calculation with all the electrons."}, "notes": ["A Bader charge is not an oxidation state: in a salt it's usually smaller, and in an alloy it also counts how the atoms share the space.", "Our own script averages the atoms' charges, and gives any maximum of the density on a bond between two like atoms of a non-metal or metalloid to those atoms.", "Electrons between the atoms, as in an electride, count as an atom's unless the density has a maximum there."], "caution": "The crystal's structure or ground state is in some doubt; see the notes after the results.", "values": {"mean_charges_e": {"Zr": 1.36, "C": -2.24, "N": -1.95}, "mean_basin_volumes_Å3": {"Zr": 15.7, "C": 15.0, "N": 12.6}}, "structure": {"cell": {"a": 5.683, "c": 15.853}, "sites": [["Zr", "6f", 0.3276, 0, 0.25], ["Zr", "12g", 0.0087, 0.3456, 0.9165], ["C", "4c", 0, 0, 0.1603], ["N", "4d", "1/3", "2/3", 0.0056], ["N", "4d", "1/3", "2/3", 0.3288]], "relaxed_in": "r²SCAN", "starting_structure": "a calculated one from the Alexandria database"}, "ground_state": {"method": "r²SCAN", "program": "our DFT code", "energy_above_hull_meV_per_atom": 103, "magnetic_order": "ferromagnetic", "kind_of_order_is_decided_in_this_method": false}, "notes_on_the_results": {"notes": ["The remaining notes are on the crystal's structure and ground state.", "DFT often gives a metal weak moments that the real one lacks, so this one's may not be real."]}, "run_times": {"this_property": ["Our DFT code, r²SCAN single point with Bader charges (30 atoms, 243 k-points, spin-polarised): 63 s on 16 vCPUs (AMD EPYC)."]}}